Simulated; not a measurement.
{"formula": "FeV2O6", "space_group": "P2_1/c", "property": "refractive index and optical absorption", "method": {"name": "r²SCAN+U by independent particles, moved to HSE06's gap, without excitons, local fields, phonons or spin–orbit coupling", "program": "dft", "known_error": "We have no test on magnets, and in our tests on 54 other crystals with direct gaps over 1.2 eV, it missed the refractive index measured below the gap by 3% on average."}, "notes": ["HSE06 can hold up moments and open a false gap in a compound that is really a metal, as many with one d electron or a mixed valence are.", "The onsets share the error of HSE06's gap. In our tests on 44 magnetic insulators of 3d metals, HSE06 missed the measured gap, mostly an edge of absorption, by 0.7 eV on average, and was usually too wide.", "The remaining notes are on the crystal's structure and ground state.", "In our tests on oxides, the gap in r²SCAN with a U missed measured ones by 0.5 eV on average, and was about as often too wide as too narrow.", "r²SCAN+U can choose the wrong magnetic order, or give one to a crystal that really has none.", "With a U, an order of the d orbitals can distort a crystal far more than it really does."], "caution": "Some of these results are doubtful; see the notes after them.", "structure": {"cell": {"a": 4.836, "b": 13.451, "c": 5.494, "beta": 91.09}, "sites": [["Fe", "4e", 0.2428, 0.0008, 0.3136], ["V", "4e", 0.2361, 0.6629, 0.3317], ["V", "4e", 0.2731, 0.1642, 0.8213], ["O", "4e", 0.0572, 0.5954, 0.6022], ["O", "4e", 0.0913, 0.2496, 0.6419], ["O", "4e", 0.0985, 0.5796, 0.1215], ["O", "4e", 0.4087, 0.0808, 0.6209], ["O", "4e", 0.4175, 0.7403, 0.619], ["O", "4e", 0.4231, 0.0943, 0.1109]], "relaxed_in": "r²SCAN+U (U = 2.5 eV on Fe and 1 eV on V)", "starting_structure": "a guess, made by putting other elements into a known structure and scaling its cell"}, "values": {"refractive_index_at_long_wavelengths": 2.64, "electronic_permittivity": 6.98, "refractive_index_at_589_nm": 2.98, "refractive_index_at_589_nm_by_polarisation": {"at 14° from c": 2.76, "at 15° from a": 2.94, "along b": 3.24}, "birefringence_at_long_wavelengths": 0.276, "birefringence_at_589_nm": 0.486, "abbe_number": null, "onset_of_direct_absorption_at_1_per_μm_eV": 2.3, "onset_above_band_gap_eV": 0.05, "onset_of_direct_absorption_at_10_per_μm_eV": 2.39, "direct_absorption_at_589_nm_per_μm": 0, "efficiency_of_an_ideal_solar_cell_0.5_μm_thick_by_direct_absorption_percent": 16.2}, "ground_state": {"method": "r²SCAN+U", "program": "dft", "energy_above_hull_meV_per_atom": 25, "magnetic_order": "antiferromagnetic"}, "notes_on_the_results": {"notes": ["Every transition is moved up by 1.23 eV, which makes the least direct gap 2.27 eV, as in HSE06. The band gap in HSE06 is 2.24 eV, and without phonons nothing is absorbed between the two.", "The transition across r²SCAN+U's least direct gap is forbidden or nearly so: its Kane energy 2|p|²/m is under 0.01 eV. The first transition at that point whose mean Kane energy is 1 eV or more lies 2.12 eV higher.", "The polarisations' onsets lie close together: their spread, from where one reaches 1 per μm to where all do, is 0.05 eV.", "Up to 9 eV, the mean ε₂, smoothed by 0.1 eV, has peaks of 3.6 at 2.6 eV and 9.6 at 4.6 eV.", "The mean index rises by 0.2202 from 656 to 486 nm, for an Abbe number of 9.0, which doesn't count, since the crystal absorbs at or near those wavelengths.", "Sunlight (AM1.5G) offers 9.9 mA/cm² above the band gap of 2.24 eV, of which a film 500 nm thick on a mirror, with no reflection at its front, absorbs 9.1. With only the radiative loss of a perfect absorber with that gap, a film's efficiency would be 16.2%. That is as uncertain as the absorption near the edge.", "The shift exceeds the gap that it corrects, so the strength of the absorption near the edge is uncertain. Where that absorption is strong, the index is uncertain too, even at long wavelengths. In a magnet one shift for all transitions is crude, and those within an ion's own shell, which colour many such crystals, are missing.", "The remaining notes are on the crystal's structure and ground state.", "The crystal's relaxation began in space group Pbcn with 36 atoms in the primitive cell, and didn't keep that symmetry.", "Another structure of this formula, one from the Materials Project in space group C2/c, lies 10 meV per atom below the crystal."]}, "run_times": {"this_property": ["HSE06 single point with band energies (72 atoms, 8 k-points, bands at 6 k-points, spin-polarised): 5.9 min on 32 vCPUs (Intel Xeon).", "r²SCAN+U single point with independent-particle optics (72 atoms, 60 k-points, 30-point k-mesh for the optics, 605 bands, k·p interpolation between the k-points, spin-polarised): 11 min on 16 vCPUs (Intel Xeon).", "r²SCAN+U single point with independent-particle optics (72 atoms, 60 k-points, 1 k-point for the optics, 206 empty bands, spin-polarised): 13 min on 16 vCPUs (Intel Xeon).", "Together these used 9.6 vCPU-hours."]}}